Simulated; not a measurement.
{"formula": "Na3CeAc2S6", "space_group": "C2/m", "property": "magnetic ground state among collinear orders", "method": {"name": "r²SCAN+rVV10", "program": "dft", "known_error": "On compounds of Ce, Yb and the actinides in our tests, it told rightly whether a magnet has a net moment or is an antiferromagnet in 29 of 41, and gave moments to 30 of 43 that have no magnetic order."}, "notes": ["The moments are spins alone, and a site's is that within a sphere whose radius is about 0.4 of its atom's shortest bond.", "The values with spin–orbit coupling rest on a further run, with no atom moved and the spins started along c. All the others leave it out. A small change in Ce's spin doesn't show that the coupling matters little.", "r²SCAN leaves the 4f electron of trivalent Ce at the Fermi level, which can make an insulator a metal. A partly filled 4f shell has several states in r²SCAN, and a calculation can end in one that is up to 0.1 eV per atom above the lowest.", "The moment on Ce is the spin alone, without the orbital moment, which opposes the spin and is usually larger."], "caution": "Some of these results are doubtful; see the notes after them.", "values": {"magnetic_order": "ferromagnetic", "kind_of_order_is_decided_in_this_method": false, "net_moment_μB_per_formula_unit": 1.0, "magnetisation_T": 0.037, "site_moments_μB": {"Ce": 0.99}, "with_spin_orbit": {"sizes_of_spin_moments_μB": {"Ce": 0.98}, "net_spin_moment_μB_per_formula_unit": 0.99}, "without_it_on_the_same_k_points": {"sizes_of_spin_moments_μB": {"Ce": 0.99}, "net_spin_moment_μB_per_formula_unit": 1.0}, "list_of_orders": [{"order": "spins opposed in all of the Ce–Ce pairs at 7.03 Å and none at 7.42 Å", "energy_meV_per_magnetic_atom": 0.0}, {"order": "parallel spins", "energy_meV_per_magnetic_atom": 0}, {"order": "spins opposed in none of the Ce–Ce pairs at 7.03 Å and 2/3 at 7.42 Å", "energy_meV_per_magnetic_atom": 0.2}, {"order": "spins opposed in all of the Ce–Ce pairs at 7.03 Å and 2/3 at 7.42 Å", "energy_meV_per_magnetic_atom": 0.2}]}, "structure": {"cell": {"a": 7.417, "b": 12.852, "c": 7.026, "beta": 110.57}, "sites": [["Na", "2a", 0, 0, 0], ["Na", "4g", 0, 0.3361, 0], ["Ce", "2d", 0, 0.5, 0.5], ["Ac", "4h", 0, 0.1669, 0.5], ["S", "4i", 0.2571, 0, 0.7403], ["S", "8j", 0.2426, 0.3385, 0.7437]], "relaxed_in": "r²SCAN+rVV10", "starting_structure": "a calculated one from the Alexandria database"}, "ground_state": {"method": "r²SCAN+rVV10", "program": "dft", "energy_above_hull_meV_per_atom": 8}, "notes_on_the_results": {"notes": ["By their coarse meshes of k-points, the list's energies can be several meV off.", "The magnetic order is undecided, since the lowest states are too close to rank with confidence. One of them has opposed spins and no net moment, and the values are for another. The spins lie 7.0 Å or more apart and hardly couple, so they would be paramagnetic at all but the lowest temperatures.", "This is the lowest state found from seven collinear starts. The list's distances and energies, per Ce, are from rougher runs with fewer k-points, on the structure relaxed from parallel spins. With the full k-points, and relaxed only where that promised a gain, the best other state lies within 0.1 meV per Ce of it. The list leaves out the state without moments, which lies at +666.", "Beside the open 4f shell of trivalent Ce, the gap in r²SCAN+rVV10 usually opens at the 4f levels, and one of this size was typically a third of HSE06's in our tests."]}}